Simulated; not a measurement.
{"formula": "Cs4ErY3Se8", "space_group": "R-3m", "property": "band gap", "method": {"name": "HSE06, without phonons or spin–orbit coupling", "program": "our DFT code", "known_error": "In our tests on six semiconductors with 4f electrons in the core, HSE06's gap was narrower than the measured one, mostly an edge of absorption, by 0.35 eV on average and by up to 0.6."}, "notes": ["Whether the gap is direct is left open, since the calculated cell is nearly 4 copies of a smaller one, whose bands it folds together.", "Real 4f levels can lie within the gap, and absorb light below it.", "The remaining notes are on the crystal's structure and ground state.", "Er is calculated as trivalent, with its 4f electrons held in the core, so their moment and levels are left out. Its PAW file is pslibrary's, regenerated with an added f projector that was set by agreement with VASP."], "values": {"band_gap_eV": 2.61, "gap_type": null, "least_direct_gap_eV": null}, "structure": {"cell": {"a": 8.405, "c": 24.932}, "sites": [["Cs", "3a", 0, 0, 0], ["Cs", "9e", 0.5, 0, 0], ["Er", "3b", 0, 0, 0.5], ["Y", "9d", 0.5, 0, 0.5], ["Se", "6c", 0, 0, 0.2291], ["Se", "18h", 0.1653, 0.8347, 0.5621]], "relaxed_in": "r²SCAN+rVV10", "starting_structure": "a calculated one from the Alexandria database"}, "ground_state": {"method": "r²SCAN+rVV10", "program": "our DFT code", "energy_above_hull_meV_per_atom": 0, "band_gap_eV": 2.13, "magnetic_order_without_4f_moments": "none"}, "run_times": {"this_property": ["Our DFT code, HSE06 single point with band energies (16 atoms, 25 k-points, bands at 2 k-points): 2.5 min on 16 vCPUs (Intel Xeon)."]}}